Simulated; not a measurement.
{"formula": "CaAgGaF6", "space_group": "P-31c", "property": "band gap under pressure", "method": {"name": "r²SCAN, from cells of slightly less and more volume with the shape and atoms relaxed, at 0 K", "program": "dft", "known_error": "In our tests of r²SCAN on nine mostly stiff crystals without moments, the gap's dE/d ln V was on average 1.0 eV from the measured one and its dE/dP 7 meV per GPa, though a soft crystal's error per GPa can be many times that."}, "notes": ["The remaining notes are on the crystal's structure and ground state.", "r²SCAN puts Cu's and Ag's filled d levels too high, so such a compound's gap is typically 1 to 2 eV too narrow, and can close."], "values": {"gap_slope_with_pressure_meV_per_GPa": -50.2, "gap_slope_with_log_volume_eV": 1.9, "least_direct_gap_slope_with_log_volume_eV": 1.9, "hydrostatic_bulk_modulus_GPa": 37.7}, "structure": {"cell": {"a": 5.67, "c": 9.343}, "sites": [["Ag", "2b", 0, 0, 0], ["Ca", "2c", "1/3", "2/3", 0.25], ["Ga", "2d", "2/3", "1/3", 0.25], ["F", "12i", 0.048, 0.3937, 0.6379]], "relaxed_in": "r²SCAN", "starting_structure": "a calculated one from the Alexandria database"}, "ground_state": {"method": "r²SCAN", "program": "dft", "energy_above_hull_meV_per_atom": 54, "band_gap_eV": 3.05, "magnetic_order": "none"}, "notes_on_the_results": {"notes": ["With 2% less and more volume (steps of 0.02 in ln V), and the shape and atoms relaxed, the pressure changes by +0.79 and −0.72 GPa, which is a bulk modulus of 37.7 GPa. Each 1% of volume changes a by 0.01% and c by 0.97%.", "The r²SCAN gap changes by −36 meV when squeezed and by +40 meV when stretched, so dE/d ln V is 1.90 eV and dE/dP is −50.2 meV per GPa.", "The gap stays direct, so the least direct gap has nearly the same slope."]}, "run_times": {"this_property": ["r²SCAN relaxation in a fixed cell, 5 runs (18 atoms, 196 k-points): from 6 s (1 step) to 14 s (3 steps) on 16 vCPUs (AMD EPYC), summing to 47 s.", "r²SCAN single point with band energies, 3 runs (18 atoms, 48 k-points): from 16 s to 17 s (both of those: bands at 30 k-points) on 4 vCPUs (AMD EPYC), summing to 50 s.", "Together these used 16 vCPU-minutes."]}}